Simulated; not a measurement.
{"formula": "Ga4As3N", "space_group": "P-43m", "property": "electric field gradients and quadrupole couplings", "method": {"name": "r²SCAN", "program": "dft", "known_error": "In our tests on 74 crystals, 83 quadrupole couplings of various elements lay typically 10% from the measured ones, and within 25% four times in five, though small ones can be far off."}, "notes": ["The gradients are for atoms at rest. Vzz is the tensor's principal value of largest size. A coupling is the size of eQVzz/h, for the isotope's tabulated quadrupole moment Q (Stone, IAEA, INDC(NDS)-0833, 2021)."], "caution": "Some of these results are doubtful; see the notes after them.", "values": {"sites": {"Ga": {"Vzz_1e21_V_per_m2": 0.47, "asymmetry": 0.0, "isotope": "69Ga", "quadrupole_coupling_size_MHz": 1.95, "highest_NQR_line_MHz": 0.975}, "As": {"Vzz_1e21_V_per_m2": -8.11, "asymmetry": 0.0, "Vzz_axis": "along ⟨100⟩", "isotope": "75As", "quadrupole_coupling_size_MHz": 61.0, "highest_NQR_line_MHz": 30.5}, "N": {"Vzz_1e21_V_per_m2": 0.0}}}, "structure": {"cell": {"a": 5.374}, "sites": [["Ga", "4e", 0.2226, 0.2226, 0.2226], ["As", "3c", 0, 0.5, 0.5], ["N", "1a", 0, 0, 0]], "relaxed_in": "r²SCAN", "starting_structure": "an ordered model of a disordered alloy, made by putting other elements into a structure from the Materials Project or the Crystallography Open Database and relaxing it with the learned potential PET-OMat"}, "ground_state": {"method": "r²SCAN", "program": "dft", "energy_above_hull_meV_per_atom": 221, "magnetic_order": "none"}, "notes_on_the_results": {"notes": ["Among the atoms of As, Vzz lies along 3 different directions.", "By Löwdin's projections, As's p orbital along the axis of Vzz holds 1.28 electrons, and the two across it 1.20 each on average. These counts move charge from anions to cations, so they compare only between sites with like neighbours, and to about 0.03 electron. In our tests an imbalance of under 0.2 electron followed the gradient poorly.", "At Ga, a coarser mesh of k-points may change the gradient by up to a quarter, or by 0.04 × 10²¹ V/m² where it is small.", "The remaining notes are on the crystal's structure and ground state.", "The ground state's bands, in r²SCAN, touch or overlap only slightly, and that functional can close a real gap."]}, "run_times": {"this_property": ["r²SCAN single point with electric field gradients, 2 runs (8 atoms): 17 s (1,372 k-points) and 33 s (2,916 k-points) on 4 vCPUs (AMD EPYC).", "r²SCAN single point (8 atoms, 9×9×9 k-mesh): 12 s on 4 vCPUs (AMD EPYC).", "Together these used 4.1 vCPU-minutes."]}}